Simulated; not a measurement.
{"material": "amorphous SiO₂/largely crystalline HfO₂ with an oxide layer of 75% Al and 25% Lu", "family": "dipole layers between amorphous silica and largely crystalline hafnia", "design": {"dopant": "Al", "codopant": "Lu", "share": 25}, "added_cations_1e14_per_cm2": {"Al": 5.44, "Lu": 1.81}, "method": "Learned potentials made this structure. NEP89 quenched the two films, and PET-MAD relaxed them, and then, with every mass set to 25 u, melted the middle of the stack at 5000 K, held it at 3200 K for 4.5 ps, cooled it to 1400 K in 9 ps and then to 100 K, and relaxed it. r²SCAN at 500 eV (PAW, Γ point, dipole correction) then relaxed it for up to 12 steps, towards 0.12 eV/Å. Atoms tagged 0 stayed where the potentials put them, and those tagged 2 moved as one body. The undoped stacks' and crystalline oxides' values were calculated beforehand in the DFT code, with the same PAW files. A threshold shift is the vacuum step of a blank, which is the same stack with a layer of HfO₂, less this stack's.", "check_against_measurements": "This method missed its check: for six elements, differences between mean shifts were 0.32 V off, where 0.25 was allowed and predicting no change gives 0.44. That supports a large change's direction, and not its size. The other quantities are unchecked. Measured with Al alone, in other stacks: +40 mV for each 10¹⁴/cm² (Suarez-Segovia et al., IEEE Electron Device Letters), and +0.12 V for 0.56 nm of its oxide (Zheng et al., IEEE Transactions on Electron Devices, 2022). No measured shift was compared for Lu.", "limits": "There is no silicon channel, gate metal or fixed charge, and the layer was put at the interface by hand. The potentials have no explicit long-range electrostatics. PET-MAD's energies favour large dipoles more than r²SCAN's do, so it probably exaggerates differences between layers. The slab's free faces can set its gap. The melt's height is fixed by an assumed volume for each oxide, which the added thickness mostly repeats.", "note": "This is one small glass. Its step scatters from glass to glass by 0.6 to 1.2 V, depending on the layer, so only the mean of many is a prediction. A state's shares are as the DFT code divides it among the atoms, and another division would give other shares.", "zero_of_the_shifts": "The blank only adds HfO₂ to HfO₂, which should shift nothing, yet its vacuum step lies 0.26 ± 0.05 V from that of the stack with no layer, for an unknown cause. So the zero of these shifts is unsure by about that much, and those from the blank were mostly more negative than the measured ones. This layer's mean shift is negative from the blank and positive from the stack with no layer, so the calculation doesn't show which way it moves a threshold.", "threshold_shift_of_all_cells_V": {"mean": -0.041, "standard_error": 0.077, "cells": 127, "mean_from_the_stack_with_no_layer": 0.223}, "r2SCAN": {"vacuum_step_hafnia_less_silica_eV": -2.189, "slab_gap_eV": 4.062, "highest_filled_state_shares": {"O": 0.86, "Si": 0.03, "Hf": 0.0, "Al": 0.0, "Lu": 0.11}, "lowest_empty_state_shares": {"O": 0.46, "Si": 0.0, "Hf": 0.48, "Al": 0.01, "Lu": 0.05}, "threshold_shift_V": 0.899, "largest_force_left_eV_per_angstrom": 0.14, "dopants": {"Al": {"effective_coordination_number": 4.28, "oxygen_bond_angstrom": 1.817, "share_of_its_oxygens_on_Si": 0.22, "share_of_its_oxygens_on_Hf": 0.78}, "Lu": {"effective_coordination_number": 4.74, "oxygen_bond_angstrom": 2.146, "share_of_its_oxygens_on_Si": 0.4, "share_of_its_oxygens_on_Hf": 0.6}}, "Si_O_Si_bridges": 42, "oxygens_on_one_Si": 12, "O_O_bonds": 0}, "structure_from_the_learned_potentials": {"cell_angstrom": [10.5, 10.5, 29.0], "elements": "O Si O Si O O O Si Si Si Si O O O O O O O Si O O O O O O O O Si Si O O O Si Si Si Si O O O O O Si O Si Si O O Si O O O Si Si Si O O Si O O O O O O O O O O Si Si O O Si O O O Hf Hf O O O O Hf Hf O O Hf O O O Hf Hf O Hf O O O O O O Hf Hf Hf O Hf Hf O O O O O O O O O Hf Hf Hf O O O O Hf Hf O O O Hf O O Hf O Hf Hf O Hf O O O O Hf O O O O O O Al O O O O O Al O O Al O Lu O O Al Al Al Lu", "tags": "00011100100010000111001100100010110000110000111000011111110011111011111012211122112222122111112111222211121111111112222122222211112121212212222211111111111111111111", "positions_angstrom": [[5.39, 8.342, 6.032], [2.246, 3.444, 6.116], [2.34, 6.485, 8.1], [0.509, 8.829, 11.383], [9.168, 5.202, 11.162], [7.169, 9.196, 13.189], [1.194, 2.421, 5.398], [0.856, 8.887, 6.614], [7.904, 4.728, 14.016], [4.861, 2.137, 6.73], [2.404, 6.354, 6.47], [0.125, 1.775, 7.723], [9.796, 9.17, 10.366], [1.341, 10.381, 6.176], [5.27, 7.155, 8.347], [6.27, 3.005, 6.742], [5.158, 4.375, 8.59], [3.132, 3.797, 10.057], [1.11, 1.342, 11.533], [6.14, 6.351, 11.109], [3.773, 2.955, 5.823], [7.704, 4.504, 8.626], [10.415, 7.872, 12.561], [3.559, 6.322, 10.997], [3.962, 6.274, 6.102], [1.108, 8.76, 8.212], [1.796, 8.195, 10.569], [6.443, 4.4, 7.595], [5.823, 9.786, 6.645], [7.312, 9.922, 6.056], [7.528, 10.444, 10.725], [1.628, 7.661, 5.876], [4.856, 7.22, 11.403], [9.149, 2.068, 13.182], [0.986, 2.712, 8.703], [5.941, 8.342, 9.203], [6.418, 5.698, 6.603], [5.719, 9.681, 8.274], [5.38, 0.09, 12.641], [0.74, 6.05, 14.306], [4.353, 1.982, 8.281], [0.433, 1.247, 6.22], [5.031, 0.62, 6.172], [8.786, 10.09, 6.609], [10.042, 7.092, 13.955], [4.743, 7.865, 12.889], [5.038, 9.111, 15.055], [1.553, 7.498, 9.113], [9.752, 8.802, 6.346], [9.444, 0.815, 5.757], [1.853, 4.984, 5.78], [2.847, 4.903, 11.213], [0.014, 5.184, 10.339], [5.518, 9.151, 13.511], [1.055, 10.256, 11.896], [2.233, 1.926, 12.52], [7.007, 0.071, 12.258], [5.447, 3.082, 10.868], [0.121, 3.906, 9.35], [8.699, 10.322, 8.224], [7.543, 8.216, 9.401], [4.999, 8.558, 10.483], [9.722, 1.365, 14.507], [0.267, 6.539, 9.482], [1.4, 1.71, 9.966], [2.088, 3.343, 7.714], [1.276, 5.04, 11.403], [8.428, 9.567, 9.65], [4.506, 3.178, 9.449], [8.999, 3.625, 13.586], [7.678, 1.44, 12.827], [5.295, 6.881, 6.745], [6.351, 0.62, 20.02], [7.945, 0.515, 23.598], [7.617, 9.265, 21.785], [5.145, 5.694, 19.292], [5.086, 9.529, 19.384], [8.941, 7.549, 19.772], [10.386, 0.52, 23.547], [5.088, 9.271, 21.588], [3.08, 4.33, 16.857], [0.166, 2.176, 16.019], [1.254, 4.015, 22.073], [2.694, 4.014, 23.6], [5.135, 7.519, 23.547], [9.09, 5.765, 23.173], [3.458, 6.569, 19.031], [7.945, 4.015, 23.602], [2.367, 2.265, 21.786], [10.304, 2.208, 19.394], [7.589, 7.721, 18.229], [1.056, 0.394, 19.825], [8.044, 3.864, 17.441], [2.405, 7.048, 16.504], [2.695, 0.514, 23.6], [5.834, 4.423, 17.68], [9.093, 9.036, 17.624], [1.058, 8.801, 17.918], [7.617, 2.266, 21.786], [3.839, 5.764, 23.174], [3.84, 9.263, 23.173], [6.504, 4.016, 22.075], [3.794, 3.854, 19.38], [9.997, 5.694, 19.498], [10.189, 9.172, 19.498], [2.367, 9.265, 21.785], [7.231, 4.323, 15.493], [6.34, 4.098, 20.061], [9.067, 3.854, 19.319], [1.029, 3.988, 19.959], [0.807, 0.257, 16.38], [4.035, 0.829, 19.092], [10.037, 4.17, 16.371], [4.535, 2.978, 14.288], [5.274, 2.477, 19.454], [1.254, 0.515, 22.074], [9.091, 2.265, 23.175], [10.386, 4.02, 23.544], [10.34, 2.272, 21.589], [3.762, 9.037, 17.922], [7.945, 7.515, 23.599], [1.255, 7.515, 22.072], [9.09, 9.265, 23.174], [2.694, 7.513, 23.598], [10.339, 9.274, 21.588], [10.338, 5.774, 21.588], [4.332, 7.709, 16.301], [1.397, 2.425, 17.973], [6.791, 2.142, 18.033], [1.307, 5.198, 15.95], [2.367, 5.764, 21.785], [4.917, 4.336, 15.904], [6.504, 7.515, 22.074], [9.042, 0.473, 19.545], [6.504, 0.514, 22.073], [5.8, 7.03, 17.491], [7.617, 5.764, 21.787], [10.386, 7.52, 23.544], [0.993, 7.445, 19.931], [3.84, 2.264, 23.175], [5.089, 2.271, 21.591], [5.135, 4.019, 23.546], [5.136, 0.516, 23.546], [5.088, 5.774, 21.59], [6.66, 4.436, 12.962], [10.036, 8.177, 15.162], [10.468, 9.181, 16.471], [8.62, 6.201, 13.974], [6.188, 7.56, 19.878], [9.229, 2.029, 17.5], [1.624, 3.317, 14.963], [8.432, 5.86, 17.962], [7.557, 0.643, 18.61], [1.031, 5.613, 18.068], [6.661, 9.638, 18.117], [1.993, 7.237, 18.322], [10.127, 1.943, 11.907], [7.274, 4.762, 10.603], [4.634, 6.05, 15.19], [3.525, 4.299, 12.586], [2.24, 4.022, 18.549], [2.789, 3.019, 13.689], [5.198, 3.533, 12.636], [2.264, 0.233, 18.052]]}, "structure_after_r2SCAN": {"cell_angstrom": [10.5, 10.5, 29.0], "elements": "O Si O Si O O O Si Si Si Si O O O O O O O Si O O O O O O O O Si Si O O O Si Si Si Si O O O O O Si O Si Si O O Si O O O Si Si Si O O Si O O O O O O O O O O Si Si O O Si O O O Hf Hf O O O O Hf Hf O O Hf O O O Hf Hf O Hf O O O O O O Hf Hf Hf O Hf Hf O O O O O O O O O Hf Hf Hf O O O O Hf Hf O O O Hf O O Hf O Hf Hf O Hf O O O O Hf O O O O O O Al O O O O O Al O O Al O Lu O O Al Al Al Lu", "tags": "00011100100010000111001100100010110000110000111000011111110011111011111012211122112222122111112111222211121111111112222122222211112121212212222211111111111111111111", "positions_angstrom": [[5.39, 8.342, 6.032], [2.246, 3.444, 6.116], [2.34, 6.485, 8.1], [0.58, 8.813, 11.356], [9.247, 5.222, 11.204], [7.31, 9.102, 13.068], [1.194, 2.421, 5.398], [0.856, 8.887, 6.614], [8.205, 4.624, 13.905], [4.861, 2.137, 6.73], [2.404, 6.354, 6.47], [0.125, 1.775, 7.723], [9.818, 9.154, 10.394], [1.341, 10.381, 6.176], [5.27, 7.155, 8.347], [6.27, 3.005, 6.742], [5.158, 4.375, 8.59], [3.197, 3.786, 10.069], [1.25, 1.285, 11.445], [6.107, 6.264, 11.204], [3.773, 2.955, 5.823], [7.704, 4.504, 8.626], [10.572, 7.824, 12.539], [3.548, 6.346, 11.033], [3.962, 6.274, 6.102], [1.108, 8.76, 8.212], [1.86, 8.2, 10.537], [6.443, 4.4, 7.595], [5.823, 9.786, 6.645], [7.312, 9.922, 6.056], [7.581, 10.485, 10.691], [1.628, 7.661, 5.876], [4.866, 7.207, 11.437], [9.368, 1.97, 13.118], [0.986, 2.712, 8.703], [5.941, 8.342, 9.203], [6.418, 5.698, 6.603], [5.719, 9.681, 8.274], [5.532, 0.076, 12.683], [0.98, 5.968, 14.244], [4.353, 1.982, 8.281], [0.433, 1.247, 6.22], [5.031, 0.62, 6.172], [8.786, 10.09, 6.609], [10.271, 7.002, 13.911], [4.781, 7.884, 12.916], [5.375, 9.033, 15.068], [1.553, 7.498, 9.113], [9.752, 8.802, 6.346], [9.444, 0.815, 5.757], [1.853, 4.984, 5.78], [2.923, 4.888, 11.22], [0.086, 5.163, 10.369], [5.685, 9.109, 13.485], [1.166, 10.22, 11.869], [2.406, 1.863, 12.397], [7.143, 0.041, 12.245], [5.551, 3.038, 10.81], [0.121, 3.906, 9.35], [8.699, 10.322, 8.224], [7.545, 8.219, 9.421], [5.038, 8.53, 10.509], [10.029, 1.265, 14.404], [0.296, 6.53, 9.527], [1.502, 1.686, 9.892], [2.088, 3.343, 7.714], [1.347, 4.973, 11.418], [8.46, 9.561, 9.646], [4.55, 3.16, 9.44], [9.307, 3.539, 13.479], [7.878, 1.348, 12.872], [5.295, 6.881, 6.745], [7.054, 0.468, 19.731], [8.679, 0.395, 23.32], [8.351, 9.145, 21.507], [5.746, 5.504, 19.042], [5.723, 9.452, 19.146], [9.601, 7.456, 19.441], [11.12, 0.4, 23.269], [5.822, 9.151, 21.31], [3.548, 4.191, 16.688], [0.665, 2.002, 15.817], [1.989, 3.895, 21.795], [3.428, 3.893, 23.322], [5.87, 7.399, 23.269], [9.825, 5.645, 22.895], [4.012, 6.252, 18.619], [8.679, 3.895, 23.324], [3.102, 2.145, 21.508], [10.954, 2.041, 19.171], [8.147, 7.589, 17.982], [1.766, 0.25, 19.561], [8.589, 3.669, 17.288], [2.91, 6.903, 16.242], [3.429, 0.394, 23.322], [6.262, 4.07, 17.51], [9.58, 9.26, 17.472], [1.553, 8.691, 17.622], [8.351, 2.146, 21.508], [4.574, 5.644, 22.896], [4.574, 9.143, 22.895], [7.239, 3.896, 21.797], [4.469, 3.639, 19.258], [10.534, 5.55, 19.256], [10.83, 9.092, 19.28], [3.101, 9.145, 21.507], [7.621, 4.153, 15.382], [7.079, 3.958, 19.769], [9.722, 3.671, 19.095], [1.713, 3.915, 19.624], [1.423, 0.122, 16.034], [4.72, 0.72, 18.694], [10.465, 3.964, 16.275], [4.825, 2.83, 14.103], [6.021, 2.313, 19.144], [1.988, 0.395, 21.796], [9.825, 2.145, 22.897], [11.12, 3.9, 23.266], [11.074, 2.152, 21.311], [4.255, 8.775, 17.85], [8.68, 7.395, 23.321], [1.989, 7.395, 21.794], [9.824, 9.145, 22.896], [3.429, 7.393, 23.32], [11.073, 9.154, 21.31], [11.073, 5.654, 21.31], [4.841, 7.469, 16.193], [2.031, 2.214, 17.731], [7.486, 1.896, 17.725], [1.712, 5.116, 15.821], [3.101, 5.643, 21.507], [5.395, 4.123, 15.71], [7.239, 7.395, 21.796], [9.699, 0.37, 19.462], [7.238, 0.394, 21.795], [6.4, 6.782, 17.287], [8.352, 5.644, 21.509], [11.12, 7.4, 23.266], [1.725, 7.428, 19.704], [4.574, 2.144, 22.897], [5.824, 2.15, 21.313], [5.869, 3.899, 23.268], [5.87, 0.396, 23.268], [5.823, 5.653, 21.312], [6.919, 4.332, 12.902], [10.257, 8.069, 15.137], [10.936, 9.158, 16.265], [8.858, 6.117, 13.941], [6.842, 7.435, 19.615], [9.852, 1.719, 17.358], [2.0, 3.238, 14.83], [8.854, 5.661, 17.848], [8.393, 0.382, 18.196], [1.296, 5.775, 17.739], [7.192, 9.467, 17.812], [2.545, 7.146, 18.075], [10.259, 1.858, 11.79], [7.365, 4.785, 10.596], [5.174, 5.858, 15.04], [3.705, 4.281, 12.546], [2.987, 3.695, 18.351], [3.086, 2.894, 13.54], [5.405, 3.543, 12.527], [2.896, 0.058, 17.74]]}, "run_times": ["melt and quench of 2 cells with the learned potential PET-MAD, 64 runs (164 atoms): 2,126 to 6,002 s each on 4 vCPUs (AMD EPYC, Intel Xeon).", "r²SCAN relaxation, 128 runs (164 atoms): 113 to 1,000 s each on 16 vCPUs (AMD EPYC, Intel Xeon).", "HSE06 single point, 4 runs (164 atoms): 379 to 558 s each on 16 vCPUs (AMD EPYC)."]}